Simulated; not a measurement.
{"material": "amorphous Ba₃₄Ti₇Te₅₉ oxide", "nominal_atomic_percent": {"Ba": 12.78, "O": 62.41, "Te": 22.18, "Ti": 2.63}, "how_its_cells_were_made": "The learned potential PET-MAD-S 1.6 cooled 6 melts of about 100 atoms (starting temperature 3100 to 4200 K) at 69 to 93 K/ps, with its pressure corrected to DFT's, to 45% of their starting temperature, and then to 300 K in a few ps. VASP, in r²SCAN+rVV10 without spin, then relaxed each glass's atoms and volume at 0 K. Springs kept the hot anions from pairing. So fast a quench leaves more disorder than a real glass has, and the composition may really crystallise or unmix.", "cell": "Number 5 of 6. One cell's values scatter about the glass's.", "atoms_in_the_cell": {"Ba": 13, "O": 61, "Te": 22, "Ti": 2}, "structure": {"method": "A learned potential's quench, last relaxed in r²SCAN+rVV10 by our DFT code.", "cubic_cell_side_angstrom": 12.209, "positions_angstrom": {"Ba": [[10.67, 3.78, 5.17], [10.41, 3.17, 0.21], [11.25, 8.52, 10.65], [1.61, 0.87, 4.8], [4.84, 5.99, 8.64], [1.48, 4.9, 2.8], [3.87, 10.47, 10.49], [1.35, 5.22, 10.74], [5.42, 3.51, 3.39], [4.21, 7.42, 4.19], [8.12, 12.13, 9.78], [12.08, 11.83, 8.23], [5.16, 11.11, 3.36]], "O": [[7.81, 10.51, 3.14], [6.45, 6.91, 10.64], [1.94, 1.87, 7.52], [3.98, 5.55, 1.9], [8.41, 4.8, 10.37], [8.23, 1.64, 11.77], [11.05, 1.03, 10.6], [11.88, 6.62, 8.81], [1.07, 3.44, 0.45], [2.32, 0.27, 9.76], [3.68, 2.38, 5.33], [1.48, 8.6, 7.96], [8.2, 3.32, 5.61], [4.2, 2.49, 9.35], [2.27, 5.86, 8.36], [7.07, 5.45, 7.16], [10.51, 9.64, 8.39], [5.55, 8.59, 8.93], [1.79, 9.44, 3.05], [9.76, 10.79, 11.37], [0.09, 9.04, 0.94], [10.88, 4.86, 2.78], [11.28, 8.19, 6.02], [11.82, 1.75, 2.14], [9.76, 4.42, 7.67], [5.88, 8.61, 2.49], [6.66, 7.98, 5.83], [0.05, 11.47, 3.27], [1.38, 10.95, 6.25], [1.72, 7.76, 11.18], [11.11, 4.39, 10.17], [8.55, 2.07, 2.28], [2.79, 9.65, 0.68], [3.73, 10.29, 7.91], [8.72, 7.61, 11.29], [4.06, 5.24, 11.25], [2.7, 2.58, 2.54], [3.44, 2.16, 11.94], [5.83, 0.96, 4.78], [6.39, 5.74, 4.22], [12.07, 6.23, 0.68], [0.06, 7.1, 3.52], [2.85, 11.95, 2.59], [6.74, 9.88, 11.01], [5.53, 0.49, 10.87], [1.73, 8.27, 5.31], [1.11, 3.6, 5.29], [5.88, 1.98, 1.09], [8.12, 10.67, 7.27], [8.43, 7.7, 3.68], [4.03, 9.97, 5.37], [3.38, 5.03, 4.75], [7.03, 0.92, 7.29], [10.99, 1.24, 4.73], [9.31, 5.59, 0.73], [10.22, 10.76, 5.81], [4.12, 7.85, 6.85], [0.25, 10.8, 10.66], [5.69, 3.2, 6.72], [9.72, 0.75, 7.6], [6.47, 5.45, 0.61]], "Te": [[10.78, 0.47, 3.06], [1.94, 1.9, 1.01], [9.96, 5.46, 9.22], [9.69, 9.21, 6.79], [7.54, 1.0, 1.16], [1.52, 10.86, 1.83], [5.24, 9.36, 7.06], [2.32, 2.05, 9.34], [5.26, 1.32, 6.51], [0.97, 6.87, 7.45], [7.31, 8.48, 9.95], [11.3, 11.79, 11.73], [0.14, 8.76, 4.39], [2.79, 3.88, 6.1], [4.78, 6.31, 0.38], [10.64, 6.47, 1.9], [7.72, 8.87, 2.31], [1.66, 8.02, 0.8], [7.59, 3.63, 7.31], [5.21, 2.27, 11.22], [7.68, 6.55, 5.23], [8.68, 0.0, 6.27]], "Ti": [[7.95, 5.98, 11.7], [2.48, 9.65, 6.55]]}}, "density": {"method": "The volume that VASP's r²SCAN+rVV10 gave after the learned potential's quench.", "known_error": "It was 4% from the measured density (root mean square) in 45 oxide glasses and dense films.", "g_per_cm3": 5.17}, "thermal_conductivity": {"method": "Calculated by the harmonic theory of Allen and Feldman, in r²SCAN+rVV10 without spin, by our plane-wave PAW DFT code. That relaxed the cell's atoms again at its volume, to 0.003 eV/Å, and found its force constants by perturbation theory, at 500 eV and Γ. They were interpolated to 4×4×4 wavevectors, with the long-ranged forces of the Born charges. A mode's diffusivity sums its couplings to the others by the heat flux, and we gave that sum's delta function a Gaussian's standard deviation of 0.77 meV, which is four spacings of the lower half of the modes. The modes have Bose–Einstein statistics, and the structure is frozen at every temperature. Anharmonicity, the long free paths of sound waves, any electrons' heat and a film's interfaces are left out.", "known_error": "It usually reads low, and it failed its check on films. For about 55 bulk oxide glasses at room temperature, it gave a median 0.8 of the measured value, and 0.65 to 1.1 for eight in ten. About a quarter of those were measured as diffusivities, which we multiplied by our own heat capacities. For 19 oxide and nitride films the median was 0.8 too, but that range was 0.5 to 1.6, and it predicted the changes between one laboratory's films no better than assuming none. In–Zn and In–Ga–Zn oxides read 0.45 to 0.75, and no oxide of Hf or Zr could be checked. Other temperatures are nearly unchecked, and the cold values can be much lower still, as Si₃N₄'s was at 100 K.", "cautions": ["Some of these results are doubtful; see the notes after them."], "at_300_k_w_per_m_k": 0.38, "along_x_y_and_z_at_300_k_w_per_m_k": [0.436, 0.341, 0.363], "by_temperature_w_per_m_k": {"100 K": 0.26, "150 K": 0.309, "200 K": 0.341, "250 K": 0.364, "300 K": 0.38, "400 K": 0.4, "500 K": 0.412, "600 K": 0.418}, "notes_on_the_results": {"cautions": ["In this cell, some interpolated modes away from Γ are imaginary, and are left out."]}}, "dielectric_response": {"method": "Perturbation theory in r²SCAN+rVV10 by our DFT code, on a shifted 2×2×2 mesh, with the ions' part from the harmonic modes at Γ. One soft mode can dominate that part in a cell.", "known_error": "These weren't themselves checked against measurements. In 356 oxide cells both constants were a median 2% above those of a method in VASP, whose static constant erred by about 25% against measured oxides. That one was 1.6 to 1.8 times too high for five of nine films with much La or Zr, and only 0.4 to 0.6 of the four highest measured constants, those of Nb₂O₅, SrTa₂O₆, LaLuO₃ and a bismuth borate.", "electronic_dielectric_constant": 3.68, "static_dielectric_constant": 18.0, "mean_born_charges_e": {"Ba": 2.81, "O": -1.99, "Te": 3.47, "Ti": 4.26}}, "run_times": ["r²SCAN+rVV10 relaxation, perturbation theory with a field and Allen–Feldman sums in our DFT code (98 atoms): 908 s on 16 vCPUs (AMD EPYC)."]}